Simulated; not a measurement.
{"formula": "LaAgIn", "space_group": "P-62m", "property": "plasma frequency and Fermi velocity", "method": {"name": "r²SCAN", "program": "The DFT code and BoltzTraP2 26.3.1", "known_error": "In our tests on 28 metals, its plasma frequencies missed the measured ones by 13% in the median and were mostly too high, most of all in the magnets Fe and FeSn, at 1.7 and 2.6 times the measured."}, "notes": ["BoltzTraP2 interpolated the bands from 96 irreducible k-points. The sums over the Fermi surface are at 300 K, without spin–orbit coupling. The plasma frequency is Drude's, unscreened. All electrons are taken to have one mean free path λ, which isn't calculated. Correlations that make electrons heavier are left out."], "values": {"plasma_frequency_eV": 2.67, "rms_fermi_velocity_1e5_m_per_s": 3.51, "resistivity_times_mean_free_path_1e-16_ohm_m2": 25.5, "lowest_plasma_frequency_eV": 2.21, "highest_plasma_frequency_eV": 3.41, "resistivity_times_mean_free_path_along_best_axis_1e-16_ohm_m2": 15.6, "resistivity_times_mean_free_path_along_worst_axis_1e-16_ohm_m2": 37.2}, "structure": {"cell": {"a": 7.834, "c": 4.386}, "sites": [["La", "3f", 0.4161, 0, 0], ["Ag", "1a", 0, 0, 0], ["Ag", "2d", "1/3", "2/3", 0.5], ["In", "3g", 0.7556, 0, 0.5]], "relaxed_in": "r²SCAN", "starting_structure": "a calculated one from the Open Quantum Materials Database"}, "ground_state": {"method": "r²SCAN", "program": "dft", "energy_above_hull_meV_per_atom": 26, "magnetic_order": "none"}, "notes_on_the_results": {"notes": ["The plasma frequency is 2.21 eV in the ab plane and 3.41 along c, with a root mean square of 2.67. On their own k-mesh, these sums have 0.57 states per eV and atom at the Fermi level.", "The resistivity times λ is 37.2 × 10⁻¹⁶ Ω m² in the ab plane and 15.6 along c, with a harmonic mean of 25.5.", "The remaining notes are on the crystal's structure and ground state.", "The crystal lies 26 meV per atom above another structure of this formula, one from Alexandria in space group Imm2."]}, "run_times": {"this_property": ["r²SCAN single point with band energies (9 atoms, 225 k-points, bands at 42 k-points): 34 s on 4 vCPUs (AMD EPYC).", "r²SCAN single point with band energies, 2 runs (9 atoms, 225 k-points): 14 s (bands at 96 k-points) and 29 s (bands at 320 k-points) on 16 vCPUs (AMD EPYC).", "BoltzTraP2, band interpolation and Boltzmann transport, 2 runs (9 atoms, 7 bands): 3 s (96 irreducible k-points) and 4 s (42 irreducible k-points) on 4 vCPUs (AMD EPYC).", "Together these used 14 vCPU-minutes."]}}